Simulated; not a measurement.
{"formula": "Hf6PtAu", "space_group": "Pm-3", "property": "Mössbauer parameters", "of": {"nucleus": "197Au"}, "method": {"name": "r²SCAN", "program": "dft", "known_error": "In our tests on ten salts, and no alloy, its splittings missed the measured ones by 0.4 mm/s on average, and by as much where they were small."}, "notes": ["The parameters are for atoms at rest. They are calculated with harder PAW data than usual. Velocities are for the γ ray of 77.3 keV.", "The line was fitted to shifts from −1.47 to +2.45 mm/s, so one outside that range may be further off.", "The values leave out spin–orbit coupling."], "structure": {"cell": {"a": 5.409}, "sites": [["Hf", "6f", 0.2477, 0, 0.5], ["Pt", "1a", 0, 0, 0], ["Au", "1b", 0.5, 0.5, 0.5]], "relaxed_in": "r²SCAN", "starting_structure": "a calculated one from the Alexandria database"}, "values": {"sites": {"Au": {"isomer_shift_mm_per_s": null, "quadrupole_splitting_mm_per_s": 0}}}, "ground_state": {"method": "r²SCAN", "program": "dft", "energy_above_hull_meV_per_atom": 64, "magnetic_order": "none"}, "notes_on_the_results": {"notes": ["At Au the isomer shift comes out as +4.88 mm/s.", "By Löwdin's projections, Au's d orbitals hold 9.40 electrons. These counts move charge from anions to cations, so they compare only between sites with like neighbours, and to about 0.03 electron.", "The isomer shift is against a source in Pt, from the density at the nucleus by a straight line that is fitted to the measured shifts of 12 sites. It misses those by nearly a fifth of their range, so the shift isn't given as a value."]}, "run_times": {"this_property": ["r²SCAN single point with electric field gradients (8 atoms, 2,662 k-points, 800 eV cutoff): 52 s on 16 vCPUs (Intel Xeon).", "r²SCAN single point with electric field gradients (8 atoms, 1,372 k-points, 800 eV cutoff): 59 s on 4 vCPUs (Intel Xeon).", "r²SCAN single point (8 atoms, 9×9×9 k-mesh): 40 s on 4 vCPUs (Intel Xeon).", "Together these used 20 vCPU-minutes."]}}